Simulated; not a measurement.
{"material": "A free film of wurtzite (P6₃mc) ZnO with (0001) faces, 7 layers of cations thick, in a 2×2 cell, at its crystal's own lattice, with 2 × (OH⁻ added on the polarisation's positive face and H⁺ added on its negative one) in the cell, doped with 1 × (1 In for Zn and 1 N for O) in the cell", "series": ["A free film of wurtzite (P6₃mc) ZnO with (0001) faces, 7 layers of cations thick, in a 2×2 cell, at its crystal's own lattice, with 2 × (OH⁻ added on the polarisation's positive face and H⁺ added on its negative one) in the cell, doped with 1 × (a dopant's neutral group) in the cell. What changes is the dopant."], "method": "Plane-wave PAW DFT in VASP 6.6.1, with static nuclei and a 600 eV cutoff, on a neutral periodic film of Zn27InO29H4N with 14 Å of vacuum and a dipole correction. It was cut from the crystal's r²SCAN+rVV10 structure (indexed on a cell of 3.231, 3.231 and 5.200 Å at 90.0°, 90.0° and 120.0°), with a face of 6.461 × 6.461 Å at 60.0°. Energies are on a 3×3 k-mesh. Levels are on a 3×3 one with Γ, which can miss a band's edge, and so are HSE06's energies, as differences from r²SCAN+rVV10's. One-shot HSE06 is HSE06's energy and levels on r²SCAN+rVV10's orbitals, without self-consistency. There is no vibrational energy, substrate or electrode. The cell has 28 cation sites, 4 in each layer, so the dopants aren't dilute. At each depth the learned potential PET-MAD, with an electrostatic term of ours, searched their sites and surroundings, from the undoped film's r²SCAN+rVV10 structure. The dopants stay in the named layers of cations, or for an anion beside them, and anything that only balances their charge may lie about a layer further. The middle is only 3 layers under a face's, so it isn't the bulk. The faces' water and hydroxyls start as in the undoped film. Their protons may move, and their O may be replaced or taken, but they weren't otherwise searched again. A vacancy is the undoped film's site that ends empty, so one at an adsorbed water's or hydroxyl's place means that this has filled the vacancy in the lattice. r²SCAN+rVV10 relaxed the lowest few, with every atom free and steps from PET-MAD, and the other functionals' values are single points on the lowest that keeps the phase, or failing that the lowest. For the solution energy the undoped film takes up 1 cation of bixbyite In2O3 and 1 NH3 and gives off 1 cation of wurtzite ZnO and 1.5 H2O, with molecules as free ones at 0 K. By our own mark, a doped film keeps its phase if the bonds of the half of its cations that lie furthest from the dopants are, as vectors, within 0.16 Å of the undoped film's on average.", "known_errors": ["r²SCAN+rVV10's segregation energies, against 4 estimated from annealed surfaces (Y in ZrO2 and Al2O3, Ca in MgO and Mg in Al2O3): 143% off on average (our mark is 50%), and 3 are too large in size; 4 of 4 have the right sign. This missed our marks. Their trends across dopants, and the solution energies, are unchecked.", "The crystals' ionisation energies in HSE06, one-shot or self-consistent, against 9 from photoemission on oxides and GaN: 7% off on average (our mark is 10%), and 3 are too large in size; the changes between them are 71% off (mark 50%), and 24 of 27 go the right way. This missed our marks.", "A search with twice the effort, from another seed, found a lower form, by over 0.05 eV a cell, in 3 of 35 of the dopants' depths that keep their phase. The largest gain was 1.05 eV a cell, or 70% of their mean solution energy.", "With hydrogen on the faces, the levels depend on which of several nearly tied arrangements is lowest. In 33 of our first 94 watered films with several forms, those within 0.1 eV of each other differed by over 0.5 eV in the vacuum's step, and by up to 1.9 eV, or 30% of an ionisation energy.", "In PBEsol, Quantum ESPRESSO's energies for each area differ from VASP's by 1.1% on average, in 82 of our bare films.", "On average over the 27 of our bare ZnO films that had both, one-shot HSE06 differs from self-consistent HSE06 by 0.4% in the energy for each area, +0.32 eV (+5.0%) in the ionisation energy and +0.09 eV (+3.4%) in the gap.", "A dopant's own empty level may be further off. One-shot gaps are wider than self-consistent ones by 10% in TiO2, 32% in CeO2, and within 5% of them in our other compounds that had both.", "A doped film often has several nearly tied forms, and which is lowest can change the vacuum's step by 1 eV, or as much as its whole size."], "thickness_at_the_crystal's_density_nm": 1.82, "the_polarisation's_positive_face": "top", "segregation_energy_eV_per_In": {"about": "The film's energy with the dopants there, over that with them in its middle.", "in the top layer": {"r²SCAN+rVV10": -1.064, "r²SCAN": -1.096, "PBEsol": -0.966, "LDA": -0.962, "one-shot HSE06": -0.994, "methods_agree_on_the_sign": "yes"}, "in the bottom layer": {"r²SCAN+rVV10": -1.138, "r²SCAN": -1.156, "PBEsol": -1.029, "LDA": -1.103, "one-shot HSE06": -1.184, "methods_agree_on_the_sign": "yes"}}, "about_the_edges": "Against the vacuum beside each face. The film's own edges are its last filled and first empty levels, wherever in the film they lie.", "the_undoped_film's_own_edges_eV": {"r²SCAN+rVV10": {"top": {"ionisation_energy": 4.25, "electron_affinity": 3.02}, "bottom": {"ionisation_energy": 4.67, "electron_affinity": 3.44}, "gap": 1.23}, "one-shot HSE06": {"top": {"ionisation_energy": 5.31, "electron_affinity": 2.73}, "bottom": {"ionisation_energy": 5.73, "electron_affinity": 3.14}, "gap": 2.58}}, "about_the_sites": "Coordinations are Hoppe's effective ones, with their weighted bond lengths, and charges are Bader's.", "with_the_dopants": {"in the top layer": {"search": "PET-MAD relaxed 872 starts, of which 0 left the phase, and r²SCAN+rVV10 relaxed 3. Of PET-MAD's starts, 1 came from the forms that like dopants or hosts take. The others ended +0.14 and +0.15 eV from this one.", "r²SCAN+rVV10_change_in_the_bonds_far_from_them_A": 0.01, "that_change_in_each_layer_from_the_top_A": [0.3, 0.07, 0.02, 0.01, 0.01, 0.0, 0.0], "solution_energy_eV_per_In": {"r²SCAN+rVV10": 1.302, "r²SCAN": 1.251, "PBEsol": 0.986, "LDA": 1.119, "one-shot HSE06": 1.17, "methods_agree_on_the_sign": "yes"}, "change_from_the_undoped_film_in_the_top's_vacuum_over_the_bottom's_eV": {"r²SCAN+rVV10": 1.36, "r²SCAN": 1.37, "PBEsol": 1.24, "LDA": 1.27}, "the_film's_own_edges_eV": {"r²SCAN+rVV10": {"top": {"ionisation_energy": 5.4, "electron_affinity": 4.38}, "bottom": {"ionisation_energy": 4.45, "electron_affinity": 3.43}, "gap": 1.02}, "one-shot HSE06": {"top": {"ionisation_energy": 6.35, "electron_affinity": 4.1}, "bottom": {"ionisation_energy": 5.4, "electron_affinity": 3.16}, "gap": 2.25}}, "r²SCAN+rVV10_sites": [{"what": "In", "depth_under_the_top_layer_A": -0.29, "coordination": 5.0, "bond_A": 2.171, "bader_charge_e": 1.82}, {"what": "N", "depth_under_the_top_layer_A": -1.51, "distances_to_those_before_A": [2.25], "as": "1 NH2 on 2 cations at 2.13 Å, -0.50 e"}]}, "in the middle": {"search": "PET-MAD relaxed 573 starts, of which 0 left the phase, and r²SCAN+rVV10 relaxed 3. Of PET-MAD's starts, 1 came from the forms that like dopants or hosts take. The others ended +0.13 and +0.16 eV from this one.", "r²SCAN+rVV10_change_in_the_bonds_far_from_them_A": 0.01, "that_change_in_each_layer_from_the_top_A": [0.01, 0.01, 0.05, 0.08, 0.05, 0.02, 0.01], "solution_energy_eV_per_In": {"r²SCAN+rVV10": 2.365, "r²SCAN": 2.347, "PBEsol": 1.952, "LDA": 2.081, "one-shot HSE06": 2.165, "methods_agree_on_the_sign": "yes"}, "change_from_the_undoped_film_in_the_top's_vacuum_over_the_bottom's_eV": {"r²SCAN+rVV10": -0.44, "r²SCAN": -0.45, "PBEsol": -0.35, "LDA": -0.36}, "the_film's_own_edges_eV": {"r²SCAN+rVV10": {"top": {"ionisation_energy": 3.63, "electron_affinity": 2.85}, "bottom": {"ionisation_energy": 4.49, "electron_affinity": 3.71}, "gap": 0.78}, "one-shot HSE06": {"top": {"ionisation_energy": 4.52, "electron_affinity": 2.58}, "bottom": {"ionisation_energy": 5.37, "electron_affinity": 3.44}, "gap": 1.94}}, "r²SCAN+rVV10_sites": [{"what": "In", "depth_under_the_top_layer_A": 7.9, "coordination": 3.9, "bond_A": 2.063, "bader_charge_e": 1.7}, {"what": "N", "depth_under_the_top_layer_A": 8.59, "distances_to_those_before_A": [2.03], "as": "1 N on 4 cations at 1.94 Å, -1.48 e"}]}, "in the bottom layer": {"search": "PET-MAD relaxed 858 starts, of which 0 left the phase, and r²SCAN+rVV10 relaxed 1.", "r²SCAN+rVV10_change_in_the_bonds_far_from_them_A": 0.0, "that_change_in_each_layer_from_the_top_A": [0.0, 0.0, 0.0, 0.0, 0.01, 0.02, 0.13], "solution_energy_eV_per_In": {"r²SCAN+rVV10": 1.228, "r²SCAN": 1.191, "PBEsol": 0.923, "LDA": 0.978, "one-shot HSE06": 0.981, "methods_agree_on_the_sign": "yes"}, "change_from_the_undoped_film_in_the_top's_vacuum_over_the_bottom's_eV": {"r²SCAN+rVV10": -0.39, "r²SCAN": -0.39, "PBEsol": -0.36, "LDA": -0.35}, "the_film's_own_edges_eV": {"r²SCAN+rVV10": {"top": {"ionisation_energy": 4.26, "electron_affinity": 3.0}, "bottom": {"ionisation_energy": 5.07, "electron_affinity": 3.81}, "gap": 1.26}, "one-shot HSE06": {"top": {"ionisation_energy": 5.25, "electron_affinity": 2.71}, "bottom": {"ionisation_energy": 6.06, "electron_affinity": 3.52}, "gap": 2.54}}, "r²SCAN+rVV10_sites": [{"what": "In", "depth_under_the_top_layer_A": 15.85, "coordination": 3.9, "bond_A": 2.039, "bader_charge_e": 1.76}, {"what": "N", "depth_under_the_top_layer_A": 16.45, "distances_to_those_before_A": [2.05], "as": "1 NH on 3 cations at 1.96 Å, -1.02 e"}]}}, "r²SCAN+rVV10_structure_with_the_dopants_in_the_bottom_layer": {"cell_A": [[6.461, 0.0, 0.0], [3.231, 5.596, 0.0], [0.0, 0.0, 33.7]], "fractional_positions": {"H": "0.0335 0.4368 0.7919; 0.5335 0.4368 0.7919; 0.3360 0.8335 0.2157; 0.8530 0.3521 0.2081", "O": "0.0210 0.4605 0.7637; 0.5210 0.4605 0.7637; 0.8320 0.8373 0.7123; 0.3320 0.8373 0.7123; 0.3372 0.3275 0.7015; 0.8372 0.3275 0.7015; 0.1639 0.6747 0.6307; 0.6638 0.6746 0.6306; 0.6725 0.1572 0.6283; 0.1725 0.1572 0.6283; 0.3329 0.3370 0.5526; 0.8329 0.3369 0.5526; 0.8362 0.8309 0.5517; 0.3361 0.8308 0.5516; 0.1674 0.1680 0.4752; 0.6671 0.1678 0.4751; 0.6679 0.6669 0.4745; 0.1677 0.6668 0.4743; 0.8350 0.3330 0.3978; 0.3342 0.8345 0.3975; 0.3352 0.3329 0.3972; 0.8339 0.8347 0.3972; 0.6672 0.6667 0.3201; 0.1690 0.6677 0.3200; 0.1682 0.1659 0.3200; 0.6693 0.1682 0.3196; 0.3347 0.8329 0.2443; 0.8403 0.8188 0.2420; 0.3203 0.3390 0.2418", "Zn": "0.6824 0.6365 0.7302; 0.1823 0.6365 0.7302; 0.1606 0.1806 0.7222; 0.6606 0.1806 0.7222; 0.8344 0.8334 0.6525; 0.3345 0.8334 0.6525; 0.3347 0.3326 0.6443; 0.8348 0.3327 0.6443; 0.1658 0.6718 0.5722; 0.6658 0.6717 0.5722; 0.6697 0.1633 0.5702; 0.1697 0.1633 0.5702; 0.3333 0.3358 0.4943; 0.8335 0.3354 0.4942; 0.8351 0.8326 0.4935; 0.3348 0.8326 0.4934; 0.1685 0.1672 0.4169; 0.6675 0.1671 0.4168; 0.6677 0.6675 0.4163; 0.1678 0.6668 0.4160; 0.8363 0.3342 0.3398; 0.3345 0.8337 0.3392; 0.3337 0.3343 0.3389; 0.8356 0.8326 0.3389; 0.6855 0.6547 0.2615; 0.1567 0.1837 0.2614; 0.1596 0.6580 0.2610", "In": "0.6679 0.1666 0.2558", "N": "0.8429 0.3413 0.2380"}}, "run_times": ["a crystal's r²SCAN+rVV10 relaxation in VASP, with steps from PET-MAD (4 atoms): 283 s on 8 vCPUs (AMD EPYC).", "a search of the faces with the learned potential PET-MAD, 4 runs (14 to 62 atoms): 244 to 368 s each on 16 vCPUs (AMD EPYC).", "a film's r²SCAN+rVV10 relaxation in VASP, with steps from PET-MAD, 10 runs (62 atoms): 1,165 to 2,774 s each on 32 vCPUs (AMD EPYC, Intel Xeon).", "a search of the dopants' sites with the learned potential PET-MAD, 16 runs (62 atoms): 88 to 278 s each on 32 vCPUs (AMD EPYC, Intel Xeon).", "a search of the dopants' sites with the learned potential PET-MAD, 2 runs (62 atoms): 15 to 39 s each on 8 vCPUs (AMD EPYC).", "a film's single points in VASP, in r²SCAN+rVV10, r²SCAN, PBEsol and the LDA, with Bader's charges by critic2, 4 runs (62 atoms): 2,234 to 2,905 s each on 32 vCPUs (AMD EPYC, Intel Xeon).", "a film's one-shot HSE06 single point in VASP, after one in r²SCAN+rVV10, 4 runs (62 atoms): 1,481 to 2,563 s each on 32 vCPUs (AMD EPYC).", "a crystal's single points in VASP, in r²SCAN+rVV10, r²SCAN, PBEsol and the LDA, with Bader's charges by critic2 (16 atoms): 358 s on 16 vCPUs (Intel Xeon).", "a crystal's one-shot HSE06 single point in VASP, after one in r²SCAN+rVV10 (16 atoms): 521 s on 16 vCPUs (AMD EPYC).", "a crystal's r²SCAN+rVV10 relaxation in VASP, with steps from PET-MAD (40 atoms): 3,182 s on 32 vCPUs (AMD EPYC).", "a crystal's single points in VASP, in r²SCAN+rVV10, r²SCAN, PBEsol and the LDA, with Bader's charges by critic2 (40 atoms): 2,667 s on 32 vCPUs (AMD EPYC).", "a crystal's one-shot HSE06 single point in VASP, after one in r²SCAN+rVV10 (40 atoms): 2,011 s on 32 vCPUs (AMD EPYC).", "a crystal's single points in VASP, in r²SCAN+rVV10, r²SCAN, PBEsol and the LDA, with Bader's charges by critic2 (4 atoms): 258 s on 8 vCPUs (AMD EPYC).", "a crystal's one-shot HSE06 single point in VASP, after one in r²SCAN+rVV10 (4 atoms): 370 s on 8 vCPUs (AMD EPYC).", "a molecule's r²SCAN+rVV10 relaxation in VASP, and its single points in the other functionals, 2 runs (3 to 4 atoms): 344 to 457 s each on 16 vCPUs (AMD EPYC, Intel Xeon).", "a film's r²SCAN+rVV10 single point in VASP, as a triplet (62 atoms): 1,834 s on 32 vCPUs (Intel Xeon)."]}